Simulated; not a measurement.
{"material": "amorphous B₀.₉Y₀.₁O₀.₉₁N₀.₃₉ on GaN", "family": "amorphous insulators on GaN and silicon carbide", "design": {"channel": "GaN", "host": "B", "guest": "Y", "share": 0.1, "nitrogen": 0.3}, "what": "one periodic stack of amorphous B₀.₉Y₀.₁O₀.₉₁N₀.₃₉ and GaN(0001), with two interfaces", "formula": "Ga120Y6B54H18N146O60", "method": "Quenched from the melt with the learned potential PET-MAD, and partly relaxed in r²SCAN with the channel's inner planes held. The barriers use this stack's line-up, HSE06 edges for the channel, and dielectric-dependent PBE0 edges for the vibrating glass. The channel is two mirrored halves, whose backs are capped with hydrogen and face each other across a gap.", "check_against_measurements": {"summary": "Barriers for holes were compared with 18 photoemission values from three groups, mostly of simple oxides on GaN. A change of insulator within one group's values was 0.63 eV off, against 1.03 eV for predicting no change, but among the metal oxides alone it was hardly better than predicting no change. Barriers for electrons failed the same check (1.6 eV off, no better than no change), and oxynitrides, the interface's own dipole and the other properties are unchecked.", "properties": {"barrier for holes": {"bar": "missed, with an error in a change of 0.63 eV, where 0.5 was allowed and predicting no change gives 1.03", "least_change_taken_as_resolved": "0.65 eV"}}, "failed": {"barrier for electrons": "an error in a change of 1.63 eV, against a bar of 0.50 and 1.60 for predicting no change"}}, "known_limit": "Against 12 measured cases on GaN and SiC, ten of this method's conduction edges were within about 0.8 eV, as often high as low. MgO's was about 3 eV too low, and that of an oxide of Al and Ti 1.5 eV too high. So a change in the barrier for electrons between insulators was no better than predicting none.", "caveats": ["By our own rule, a cell is partly crystallised if its cations' strongest Bragg peak is over half a perfect crystal's. Glassy ones have 0.15 to 0.4 of it, and some lie between.", "The hybrid's gaps of these glasses can miss those of real films by about 2 eV either way. Silica's is 9.9 eV against a measured 8.9 (Afanas'ev and Stesmans, 2000), and MgO's barriers on GaN are 2.3 eV for holes and 0.1 for electrons, against a measured 1.2 and 2.8 (Supardan and colleagues, 2019)."], "quench_ps": 14.1, "partly_crystallised": false, "strongest_bragg_peak_of_the_cations": 0.235, "barriers_ev": {"electrons": 3.766, "holes": 0.127}, "r2scan_gap_at_one_k_point_ev": 0.511, "largest_force_left_ev_angstrom": 0.083, "structure_from_learned_potential": {"lattice_angstrom": [[9.567, 5.524, 0.0], [-9.567, 5.524, 0.0], [0.0, 0.0, 47.272]], "sites_fractional": [["Ga", 0.0062, 0.5039, 0.5919], ["Ga", 0.1634, 0.8236, 0.5933], ["Ga", 0.0028, 0.0018, 0.5925], ["Ga", 0.1724, 0.3412, 0.5944], ["Ga", 0.343, 0.6716, 0.5934], ["Ga", 0.3351, 0.1652, 0.5951], ["Ga", 0.494, 0.4944, 0.5933], ["Ga", 0.664, 0.8306, 0.5924], ["Ga", 0.504, 0.9997, 0.5902], ["Ga", 0.6663, 0.3342, 0.5948], ["Ga", 0.832, 0.6734, 0.5929], ["Ga", 0.8305, 0.1646, 0.5853], ["N", 0.1727, 0.6647, 0.5789], ["N", 0.3305, 0.9948, 0.5809], ["N", 0.1695, 0.171, 0.5814], ["N", 0.3337, 0.5031, 0.5787], ["N", 0.5041, 0.836, 0.5777], ["N", 0.4999, 0.3292, 0.5798], ["N", 0.6639, 0.6615, 0.5794], ["N", 0.8337, 0.9986, 0.5795], ["N", 0.6691, 0.1725, 0.5778], ["N", 0.8359, 0.5046, 0.5826], ["N", 0.0013, 0.8335, 0.5797], ["N", 0.9999, 0.3329, 0.5803], ["Ga", 0.1689, 0.6673, 0.5381], ["Ga", 0.3322, 0.9995, 0.5389], ["Ga", 0.1681, 0.1681, 0.5393], ["Ga", 0.3339, 0.501, 0.5383], ["Ga", 0.5, 0.8329, 0.5375], ["Ga", 0.4995, 0.3326, 0.5389], ["Ga", 0.6656, 0.6651, 0.5383], ["Ga", 0.833, 0.9977, 0.5375], ["Ga", 0.6654, 0.1678, 0.5369], ["Ga", 0.8328, 0.5003, 0.5391], ["Ga", 0.0003, 0.8329, 0.5383], ["Ga", 0.0024, 0.335, 0.5377], ["N", 0.0, 0.5, 0.5251], ["N", 0.1667, 0.8333, 0.5251], ["N", 0.0, 0.0, 0.5251], ["N", 0.1667, 0.3333, 0.5251], ["N", 0.3333, 0.6667, 0.5251], ["N", 0.3333, 0.1667, 0.5251], ["N", 0.5, 0.5, 0.5251], ["N", 0.6667, 0.8333, 0.5251], ["N", 0.5, 0.0, 0.5251], ["N", 0.6667, 0.3333, 0.5251], ["N", 0.8333, 0.6667, 0.5251], ["N", 0.8333, 0.1667, 0.5251], ["Ga", 0.0, 0.5, 0.4837], ["Ga", 0.1667, 0.8333, 0.4837], ["Ga", 0.0, 0.0, 0.4837], ["Ga", 0.1667, 0.3333, 0.4837], ["Ga", 0.3333, 0.6667, 0.4837], ["Ga", 0.3333, 0.1667, 0.4837], ["Ga", 0.5, 0.5, 0.4837], ["Ga", 0.6667, 0.8333, 0.4837], ["Ga", 0.5, 0.0, 0.4837], ["Ga", 0.6667, 0.3333, 0.4837], ["Ga", 0.8333, 0.6667, 0.4837], ["Ga", 0.8333, 0.1667, 0.4837], ["N", 0.1667, 0.6667, 0.4701], ["N", 0.3333, 1.0, 0.4701], ["N", 0.1667, 0.1667, 0.4701], ["N", 0.3333, 0.5, 0.4701], ["N", 0.5, 0.8333, 0.4701], ["N", 0.5, 0.3333, 0.4701], ["N", 0.6667, 0.6667, 0.4701], ["N", 0.8333, 1.0, 0.4701], ["N", 0.6667, 0.1667, 0.4701], ["N", 0.8333, 0.5, 0.4701], ["N", 0.0, 0.8333, 0.4701], ["N", 1.0, 0.3333, 0.4701], ["Ga", 0.1667, 0.6667, 0.4287], ["Ga", 0.3333, 1.0, 0.4287], ["Ga", 0.1667, 0.1667, 0.4287], ["Ga", 0.3333, 0.5, 0.4287], ["Ga", 0.5, 0.8333, 0.4287], ["Ga", 0.5, 0.3333, 0.4287], ["Ga", 0.6667, 0.6667, 0.4287], ["Ga", 0.8333, 1.0, 0.4287], ["Ga", 0.6667, 0.1667, 0.4287], ["Ga", 0.8333, 0.5, 0.4287], ["Ga", 0.0, 0.8333, 0.4287], ["Ga", 1.0, 0.3333, 0.4287], ["N", 0.0, 0.5, 0.4152], ["N", 0.1667, 0.8333, 0.4152], ["N", 0.0, 0.0, 0.4152], ["N", 0.1667, 0.3333, 0.4152], ["N", 0.3333, 0.6667, 0.4152], ["N", 0.3333, 0.1667, 0.4152], ["N", 0.5, 0.5, 0.4152], ["N", 0.6667, 0.8333, 0.4152], ["N", 0.5, 0.0, 0.4152], ["N", 0.6667, 0.3333, 0.4152], ["N", 0.8333, 0.6667, 0.4152], ["N", 0.8333, 0.1667, 0.4152], ["Ga", 0.0, 0.5, 0.3738], ["Ga", 0.1667, 0.8333, 0.3738], ["Ga", 0.0, 0.0, 0.3738], ["Ga", 0.1667, 0.3333, 0.3738], ["Ga", 0.3333, 0.6667, 0.3738], ["Ga", 0.3333, 0.1667, 0.3738], ["Ga", 0.5, 0.5, 0.3738], ["Ga", 0.6667, 0.8333, 0.3738], ["Ga", 0.5, 0.0, 0.3738], ["Ga", 0.6667, 0.3333, 0.3738], ["Ga", 0.8333, 0.6667, 0.3738], ["Ga", 0.8333, 0.1667, 0.3738], ["N", 0.1667, 0.6667, 0.3602], ["N", 0.3333, 1.0, 0.3602], ["N", 0.1667, 0.1667, 0.3602], ["N", 0.3333, 0.5, 0.3602], ["N", 0.5, 0.8333, 0.3602], ["N", 0.5, 0.3333, 0.3602], ["N", 0.6667, 0.6667, 0.3602], ["N", 0.8333, 1.0, 0.3602], ["N", 0.6667, 0.1667, 0.3602], ["N", 0.8333, 0.5, 0.3602], ["N", 0.0, 0.8333, 0.3602], ["N", 1.0, 0.3333, 0.3602], ["H", 0.3333, 1.0, 0.3387], ["H", 0.1667, 0.1667, 0.3387], ["H", 0.3333, 0.5, 0.3387], ["H", 0.5, 0.8333, 0.3387], ["H", 0.6667, 0.6667, 0.3387], ["H", 0.6667, 0.1667, 0.3387], ["H", 0.8333, 0.5, 0.3387], ["H", 0.0, 0.8333, 0.3387], ["H", 1.0, 0.3333, 0.3387], ["Ga", 0.0007, 0.5009, 0.0026], ["Ga", 0.1606, 0.8233, 0.9996], ["Ga", 0.996, 0.9973, 0.9994], ["Ga", 0.163, 0.3325, 0.9987], ["Ga", 0.3325, 0.6643, 0.0017], ["Ga", 0.3269, 0.1588, 0.0003], ["Ga", 0.4937, 0.5055, 0.9988], ["Ga", 0.6653, 0.8317, 0.0021], ["Ga", 0.4993, 0.9954, 0.0016], ["Ga", 0.6625, 0.3316, 0.0064], ["Ga", 0.8293, 0.6672, 0.0], ["Ga", 0.8342, 0.1712, 0.9987], ["N", 0.167, 0.6653, 0.015], ["N", 0.329, 0.9934, 0.013], ["N", 0.1629, 0.165, 0.0121], ["N", 0.3258, 0.4937, 0.0144], ["N", 0.4996, 0.8307, 0.0148], ["N", 0.4943, 0.3333, 0.0114], ["N", 0.6619, 0.6629, 0.0144], ["N", 0.832, 0.004, 0.0137], ["N", 0.6652, 0.1663, 0.014], ["N", 0.8296, 0.5001, 0.0133], ["N", 0.9995, 0.8314, 0.0135], ["N", 0.9987, 0.3329, 0.0136], ["Ga", 0.1676, 0.6674, 0.0557], ["Ga", 0.3322, 0.9983, 0.0548], ["Ga", 0.1653, 0.1665, 0.0544], ["Ga", 0.3319, 0.4988, 0.0551], ["Ga", 0.5001, 0.8324, 0.0557], ["Ga", 0.4977, 0.3339, 0.0551], ["Ga", 0.6659, 0.666, 0.0553], ["Ga", 0.8337, 0.0009, 0.0549], ["Ga", 0.6672, 0.1652, 0.0558], ["Ga", 0.8343, 0.5019, 0.0558], ["Ga", 0.0006, 0.8336, 0.0548], ["Ga", 0.0003, 0.3327, 0.0549], ["N", 0.0, 0.5, 0.0685], ["N", 0.1667, 0.8333, 0.0685], ["N", 0.0, 0.0, 0.0685], ["N", 0.1667, 0.3333, 0.0685], ["N", 0.3333, 0.6667, 0.0685], ["N", 0.3333, 0.1667, 0.0685], ["N", 0.5, 0.5, 0.0685], ["N", 0.6667, 0.8333, 0.0685], ["N", 0.5, 0.0, 0.0685], ["N", 0.6667, 0.3333, 0.0685], ["N", 0.8333, 0.6667, 0.0685], ["N", 0.8333, 0.1667, 0.0685], ["Ga", 0.0, 0.5, 0.1099], ["Ga", 0.1667, 0.8333, 0.1099], ["Ga", 0.0, 0.0, 0.1099], ["Ga", 0.1667, 0.3333, 0.1099], ["Ga", 0.3333, 0.6667, 0.1099], ["Ga", 0.3333, 0.1667, 0.1099], ["Ga", 0.5, 0.5, 0.1099], ["Ga", 0.6667, 0.8333, 0.1099], ["Ga", 0.5, 0.0, 0.1099], ["Ga", 0.6667, 0.3333, 0.1099], ["Ga", 0.8333, 0.6667, 0.1099], ["Ga", 0.8333, 0.1667, 0.1099], ["N", 0.1667, 0.6667, 0.1234], ["N", 0.3333, 1.0, 0.1234], ["N", 0.1667, 0.1667, 0.1234], ["N", 0.3333, 0.5, 0.1234], ["N", 0.5, 0.8333, 0.1234], ["N", 0.5, 0.3333, 0.1234], ["N", 0.6667, 0.6667, 0.1234], ["N", 0.8333, 1.0, 0.1234], ["N", 0.6667, 0.1667, 0.1234], ["N", 0.8333, 0.5, 0.1234], ["N", 0.0, 0.8333, 0.1234], ["N", 1.0, 0.3333, 0.1234], ["Ga", 0.1667, 0.6667, 0.1648], ["Ga", 0.3333, 1.0, 0.1648], ["Ga", 0.1667, 0.1667, 0.1648], ["Ga", 0.3333, 0.5, 0.1648], ["Ga", 0.5, 0.8333, 0.1648], ["Ga", 0.5, 0.3333, 0.1648], ["Ga", 0.6667, 0.6667, 0.1648], ["Ga", 0.8333, 1.0, 0.1648], ["Ga", 0.6667, 0.1667, 0.1648], ["Ga", 0.8333, 0.5, 0.1648], ["Ga", 0.0, 0.8333, 0.1648], ["Ga", 1.0, 0.3333, 0.1648], ["N", 0.0, 0.5, 0.1784], ["N", 0.1667, 0.8333, 0.1784], ["N", 0.0, 0.0, 0.1784], ["N", 0.1667, 0.3333, 0.1784], ["N", 0.3333, 0.6667, 0.1784], ["N", 0.3333, 0.1667, 0.1784], ["N", 0.5, 0.5, 0.1784], ["N", 0.6667, 0.8333, 0.1784], ["N", 0.5, 0.0, 0.1784], ["N", 0.6667, 0.3333, 0.1784], ["N", 0.8333, 0.6667, 0.1784], ["N", 0.8333, 0.1667, 0.1784], ["Ga", 0.0, 0.5, 0.2198], ["Ga", 0.1667, 0.8333, 0.2198], ["Ga", 0.0, 0.0, 0.2198], ["Ga", 0.1667, 0.3333, 0.2198], ["Ga", 0.3333, 0.6667, 0.2198], ["Ga", 0.3333, 0.1667, 0.2198], ["Ga", 0.5, 0.5, 0.2198], ["Ga", 0.6667, 0.8333, 0.2198], ["Ga", 0.5, 0.0, 0.2198], ["Ga", 0.6667, 0.3333, 0.2198], ["Ga", 0.8333, 0.6667, 0.2198], ["Ga", 0.8333, 0.1667, 0.2198], ["N", 0.1667, 0.6667, 0.2333], ["N", 0.3333, 1.0, 0.2333], ["N", 0.1667, 0.1667, 0.2333], ["N", 0.3333, 0.5, 0.2333], ["N", 0.5, 0.8333, 0.2333], ["N", 0.5, 0.3333, 0.2333], ["N", 0.6667, 0.6667, 0.2333], ["N", 0.8333, 1.0, 0.2333], ["N", 0.6667, 0.1667, 0.2333], ["N", 0.8333, 0.5, 0.2333], ["N", 0.0, 0.8333, 0.2333], ["N", 1.0, 0.3333, 0.2333], ["H", 0.3333, 1.0, 0.2549], ["H", 0.1667, 0.1667, 0.2549], ["H", 0.3333, 0.5, 0.2549], ["H", 0.5, 0.8333, 0.2549], ["H", 0.6667, 0.6667, 0.2549], ["H", 0.6667, 0.1667, 0.2549], ["H", 0.8333, 0.5, 0.2549], ["H", 0.0, 0.8333, 0.2549], ["H", 1.0, 0.3333, 0.2549], ["O", 0.7027, 0.5111, 0.7886], ["B", 0.6459, 0.6037, 0.8967], ["B", 0.0636, 0.4353, 0.8411], ["O", 0.3082, 0.1212, 0.9615], ["B", 0.4018, 0.8667, 0.8863], ["B", 0.2731, 0.4371, 0.8548], ["B", 0.0108, 0.0816, 0.704], ["N", 0.0599, 0.6627, 0.7219], ["N", 0.9509, 0.4401, 0.8536], ["O", 0.8872, 0.5728, 0.7578], ["N", 0.2647, 0.8376, 0.8953], ["O", 0.3404, 0.6563, 0.9634], ["B", 0.6804, 0.7184, 0.6447], ["O", 0.1104, 0.6109, 0.7703], ["O", 0.5149, 0.9842, 0.9634], ["O", 0.8117, 0.7248, 0.6345], ["B", 0.5632, 0.2921, 0.6576], ["N", 0.7004, 0.9322, 0.821], ["B", 0.3689, 0.2245, 0.94], ["O", 0.2607, 0.5372, 0.726], ["O", 0.6123, 0.3293, 0.8332], ["B", 0.3822, 0.5742, 0.9503], ["B", 0.0374, 0.9325, 0.8598], ["B", 0.9323, 0.8517, 0.6446], ["O", 0.0747, 0.3647, 0.7517], ["N", 0.4904, 0.1366, 0.6663], ["B", 0.9345, 0.2612, 0.6913], ["B", 0.5066, 0.7923, 0.6439], ["B", 0.1619, 0.2645, 0.9358], ["B", 0.83, 0.8583, 0.8919], ["O", 0.101, 0.7475, 0.6294], ["N", 0.8299, 0.4811, 0.6981], ["O", 0.1344, 0.1871, 0.7462], ["O", 0.5602, 0.5067, 0.8424], ["O", 0.5431, 0.6373, 0.8979], ["O", 0.8201, 0.7036, 0.9622], ["B", 0.0564, 0.5476, 0.7966], ["O", 0.7266, 0.3423, 0.9084], ["O", 0.3431, 0.441, 0.8788], ["Y", 0.4966, 0.9832, 0.7025], ["O", 0.2399, 0.9821, 0.6745], ["N", 0.4426, 0.4566, 0.6307], ["B", 0.2128, 0.4849, 0.7513], ["B", 0.9731, 0.587, 0.6976], ["N", 0.0718, 0.6069, 0.9189], ["N", 0.3059, 0.5177, 0.7761], ["O", 0.1901, 0.1303, 0.7904], ["N", 0.0553, 0.2032, 0.914], ["O", 0.5448, 0.3881, 0.6705], ["B", 0.4954, 0.5619, 0.8272], ["Y", 0.4358, 0.6548, 0.7001], ["O", 0.9829, 0.972, 0.6306], ["O", 0.7915, 0.7711, 0.7483], ["B", 0.5068, 0.4849, 0.6599], ["B", 0.658, 0.4654, 0.842], ["B", 0.1079, 0.0901, 0.7662], ["O", 0.3767, 0.7211, 0.6312], ["B", 0.0748, 0.4059, 0.6458], ["B", 0.6713, 0.6539, 0.7407], ["O", 0.573, 0.6796, 0.811], ["Y", 0.3621, 0.979, 0.9358], ["N", 0.1267, 0.4931, 0.813], ["B", 0.8965, 0.5067, 0.8375], ["B", 0.0669, 0.2584, 0.7362], ["B", 0.5572, 0.7858, 0.7517], ["B", 0.3432, 0.0811, 0.657], ["N", 0.6321, 0.7973, 0.631], ["B", 0.1105, 0.9693, 0.6763], ["O", 0.1306, 0.3204, 0.9588], ["O", 0.7472, 0.9061, 0.9019], ["N", 0.1309, 0.0325, 0.8408], ["O", 0.5634, 0.8514, 0.7276], ["B", 0.5632, 0.2211, 0.7453], ["O", 0.1053, 0.0842, 0.6856], ["O", 0.8293, 0.1955, 0.96], ["N", 0.5375, 0.6414, 0.7486], ["O", 0.5574, 0.0247, 0.6277], ["Y", 0.9626, 0.3559, 0.927], ["O", 0.4668, 0.4292, 0.7773], ["N", 0.4888, 0.2346, 0.9272], ["B", 0.4401, 0.5305, 0.7681], ["O", 0.6341, 0.1849, 0.8679], ["O", 0.3081, 0.1198, 0.6329], ["O", 0.5104, 0.952, 0.9059], ["N", 0.0029, 0.2079, 0.7092], ["O", 0.4405, 0.8334, 0.8623], ["O", 0.7887, 0.1727, 0.8999], ["O", 0.3308, 0.5387, 0.9225], ["B", 0.0805, 0.6437, 0.9485], ["O", 0.9855, 0.3348, 0.6672], ["B", 0.72, 0.4667, 0.7181], ["O", 0.4606, 0.5216, 0.9613], ["O", 0.9887, 0.8471, 0.67], ["O", 0.7033, 0.8383, 0.9627], ["B", 0.695, 0.0495, 0.8151], ["O", 0.0461, 0.5091, 0.6325], ["O", 0.364, 0.4598, 0.6732], ["O", 0.9176, 0.9581, 0.7171], ["N", 0.9741, 0.9708, 0.8836], ["O", 0.1561, 0.7798, 0.9598], ["O", 0.5536, 0.2785, 0.7705], ["N", 0.7827, 0.7138, 0.8859], ["B", 0.5696, 0.1382, 0.6403], ["B", 0.8285, 0.8305, 0.9607], ["B", 0.0205, 0.0951, 0.8978], ["N", 0.3448, 0.4984, 0.8284], ["O", 0.9518, 0.9558, 0.9613], ["B", 0.2589, 0.5027, 0.8051], ["N", 0.7997, 0.5519, 0.85], ["O", 0.6143, 0.4746, 0.9058], ["O", 0.5215, 0.8386, 0.6709], ["O", 0.0031, 0.5214, 0.9641], ["B", 0.8571, 0.6834, 0.8643], ["N", 0.9284, 0.5389, 0.8067], ["O", 0.9851, 0.7926, 0.8554], ["Y", 0.6572, 0.9773, 0.8674], ["B", 0.7193, 0.2394, 0.8915], ["O", 0.6674, 0.5494, 0.7253], ["O", 0.5789, 0.8462, 0.7776], ["N", 0.6815, 0.1569, 0.8196], ["B", 0.5779, 0.4062, 0.7783], ["B", 0.6148, 0.8142, 0.8035], ["Y", 0.6885, 0.002, 0.9376], ["N", 0.6393, 0.2851, 0.6332], ["B", 0.1734, 0.7096, 0.7012], ["B", 0.7679, 0.3332, 0.7059], ["B", 0.1631, 0.7155, 0.9038], ["B", 0.6472, 0.2308, 0.8391], ["B", 0.8387, 0.5402, 0.7853], ["O", 0.0042, 0.9541, 0.7637], ["O", 0.1324, 0.3807, 0.8569], ["B", 0.0244, 0.6196, 0.7504], ["O", 0.4932, 0.0853, 0.7401], ["O", 0.31, 0.7839, 0.7037], ["N", 0.0834, 0.6398, 0.6764], ["B", 0.084, 0.6428, 0.6463], ["N", 0.1799, 0.3848, 0.6339], ["O", 0.2882, 0.2764, 0.9307], ["O", 0.8017, 0.2327, 0.6998], ["B", 0.404, 0.5347, 0.8999], ["B", 0.9055, 0.8953, 0.7424], ["B", 0.1612, 0.0788, 0.8159], ["O", 0.6128, 0.6306, 0.6672], ["B", 0.318, 0.4307, 0.6448], ["B", 0.6024, 0.3503, 0.914], ["N", 0.6591, 0.3197, 0.7242]]}, "structure_after_r2scan": {"lattice_angstrom": [[9.567, 5.524, 0.0], [-9.567, 5.524, 0.0], [0.0, 0.0, 47.272]], "sites_fractional": [["Ga", 0.0059, 0.5039, 0.5938], ["Ga", 0.1629, 0.8232, 0.5943], ["Ga", 0.0034, 0.0016, 0.5929], ["Ga", 0.1718, 0.3417, 0.595], ["Ga", 0.3423, 0.671, 0.5938], ["Ga", 0.3346, 0.1645, 0.5957], ["Ga", 0.4932, 0.4935, 0.5938], ["Ga", 0.6632, 0.8294, 0.5933], ["Ga", 0.5036, 0.9985, 0.591], ["Ga", 0.6648, 0.3328, 0.5957], ["Ga", 0.8328, 0.6736, 0.5937], ["Ga", 0.8299, 0.1643, 0.5863], ["N", 0.1714, 0.6637, 0.5795], ["N", 0.3305, 0.9938, 0.581], ["N", 0.1695, 0.1713, 0.5815], ["N", 0.3336, 0.5029, 0.5787], ["N", 0.5044, 0.8356, 0.5779], ["N", 0.4994, 0.3284, 0.5799], ["N", 0.6643, 0.6612, 0.5796], ["N", 0.8333, 0.9981, 0.5798], ["N", 0.6685, 0.1719, 0.5781], ["N", 0.8357, 0.5037, 0.583], ["N", 0.0017, 0.8333, 0.5797], ["N", 0.9991, 0.3334, 0.5806], ["Ga", 0.1685, 0.667, 0.5387], ["Ga", 0.3321, 0.9992, 0.5393], ["Ga", 0.1683, 0.1683, 0.5396], ["Ga", 0.334, 0.5011, 0.5386], ["Ga", 0.5001, 0.8329, 0.5379], ["Ga", 0.4995, 0.3325, 0.5392], ["Ga", 0.6656, 0.6649, 0.5388], ["Ga", 0.8329, 0.9977, 0.538], ["Ga", 0.6653, 0.1679, 0.5374], ["Ga", 0.833, 0.5004, 0.5398], ["Ga", 0.0004, 0.8327, 0.5387], ["Ga", 0.0023, 0.3353, 0.5383], ["N", 0.0, 0.5, 0.5251], ["N", 0.1667, 0.8333, 0.5251], ["N", 0.0, 0.0, 0.5251], ["N", 0.1667, 0.3333, 0.5251], ["N", 0.3333, 0.6667, 0.5251], ["N", 0.3333, 0.1667, 0.5251], ["N", 0.5, 0.5, 0.5251], ["N", 0.6667, 0.8333, 0.5251], ["N", 0.5, 0.0, 0.5251], ["N", 0.6667, 0.3333, 0.5251], ["N", 0.8333, 0.6667, 0.5251], ["N", 0.8333, 0.1667, 0.5251], ["Ga", 0.0, 0.5, 0.4837], ["Ga", 0.1667, 0.8333, 0.4837], ["Ga", 0.0, 0.0, 0.4837], ["Ga", 0.1667, 0.3333, 0.4837], ["Ga", 0.3333, 0.6667, 0.4837], ["Ga", 0.3333, 0.1667, 0.4837], ["Ga", 0.5, 0.5, 0.4837], ["Ga", 0.6667, 0.8333, 0.4837], ["Ga", 0.5, 0.0, 0.4837], ["Ga", 0.6667, 0.3333, 0.4837], ["Ga", 0.8333, 0.6667, 0.4837], ["Ga", 0.8333, 0.1667, 0.4837], ["N", 0.1667, 0.6667, 0.4701], ["N", 0.3333, 1.0, 0.4701], ["N", 0.1667, 0.1667, 0.4701], ["N", 0.3333, 0.5, 0.4701], ["N", 0.5, 0.8333, 0.4701], ["N", 0.5, 0.3333, 0.4701], ["N", 0.6667, 0.6667, 0.4701], ["N", 0.8333, 1.0, 0.4701], ["N", 0.6667, 0.1667, 0.4701], ["N", 0.8333, 0.5, 0.4701], ["N", 0.0, 0.8333, 0.4701], ["N", 1.0, 0.3333, 0.4701], ["Ga", 0.1667, 0.6667, 0.4287], ["Ga", 0.3333, 1.0, 0.4287], ["Ga", 0.1667, 0.1667, 0.4287], ["Ga", 0.3333, 0.5, 0.4287], ["Ga", 0.5, 0.8333, 0.4287], ["Ga", 0.5, 0.3333, 0.4287], ["Ga", 0.6667, 0.6667, 0.4287], ["Ga", 0.8333, 1.0, 0.4287], ["Ga", 0.6667, 0.1667, 0.4287], ["Ga", 0.8333, 0.5, 0.4287], ["Ga", 0.0, 0.8333, 0.4287], ["Ga", 1.0, 0.3333, 0.4287], ["N", 0.0, 0.5, 0.4152], ["N", 0.1667, 0.8333, 0.4152], ["N", 0.0, 0.0, 0.4152], ["N", 0.1667, 0.3333, 0.4152], ["N", 0.3333, 0.6667, 0.4152], ["N", 0.3333, 0.1667, 0.4152], ["N", 0.5, 0.5, 0.4152], ["N", 0.6667, 0.8333, 0.4152], ["N", 0.5, 0.0, 0.4152], ["N", 0.6667, 0.3333, 0.4152], ["N", 0.8333, 0.6667, 0.4152], ["N", 0.8333, 0.1667, 0.4152], ["Ga", 0.0, 0.5, 0.3738], ["Ga", 0.1667, 0.8333, 0.3738], ["Ga", 0.0, 0.0, 0.3738], ["Ga", 0.1667, 0.3333, 0.3738], ["Ga", 0.3333, 0.6667, 0.3738], ["Ga", 0.3333, 0.1667, 0.3738], ["Ga", 0.5, 0.5, 0.3738], ["Ga", 0.6667, 0.8333, 0.3738], ["Ga", 0.5, 0.0, 0.3738], ["Ga", 0.6667, 0.3333, 0.3738], ["Ga", 0.8333, 0.6667, 0.3738], ["Ga", 0.8333, 0.1667, 0.3738], ["N", 0.1667, 0.6667, 0.3602], ["N", 0.3333, 1.0, 0.3602], ["N", 0.1667, 0.1667, 0.3602], ["N", 0.3333, 0.5, 0.3602], ["N", 0.5, 0.8333, 0.3602], ["N", 0.5, 0.3333, 0.3602], ["N", 0.6667, 0.6667, 0.3602], ["N", 0.8333, 1.0, 0.3602], ["N", 0.6667, 0.1667, 0.3602], ["N", 0.8333, 0.5, 0.3602], ["N", 0.0, 0.8333, 0.3602], ["N", 1.0, 0.3333, 0.3602], ["H", 0.3333, 1.0, 0.3387], ["H", 0.1667, 0.1667, 0.3387], ["H", 0.3333, 0.5, 0.3387], ["H", 0.5, 0.8333, 0.3387], ["H", 0.6667, 0.6667, 0.3387], ["H", 0.6667, 0.1667, 0.3387], ["H", 0.8333, 0.5, 0.3387], ["H", 0.0, 0.8333, 0.3387], ["H", 1.0, 0.3333, 0.3387], ["Ga", 0.0034, 0.5039, 0.0018], ["Ga", 0.1637, 0.8268, 0.9991], ["Ga", 0.9985, 1.0, 0.9992], ["Ga", 0.1659, 0.3351, 0.9989], ["Ga", 0.3335, 0.6668, 0.0023], ["Ga", 0.3294, 0.1611, 0.0001], ["Ga", 0.4958, 0.5096, 0.9989], ["Ga", 0.6673, 0.835, 0.0009], ["Ga", 0.5024, 0.9978, 0.0008], ["Ga", 0.6641, 0.3334, 0.0048], ["Ga", 0.8317, 0.6702, 0.9996], ["Ga", 0.8379, 0.1754, 0.9979], ["N", 0.1681, 0.6683, 0.0153], ["N", 0.3322, 0.9959, 0.013], ["N", 0.1651, 0.1667, 0.0124], ["N", 0.3279, 0.4964, 0.0149], ["N", 0.5025, 0.8332, 0.0147], ["N", 0.4966, 0.3364, 0.0115], ["N", 0.6649, 0.667, 0.0143], ["N", 0.8343, 0.0067, 0.0135], ["N", 0.6676, 0.1692, 0.0138], ["N", 0.8313, 0.5021, 0.0129], ["N", 0.002, 0.8339, 0.0135], ["N", 0.0017, 0.3366, 0.0136], ["Ga", 0.1674, 0.6677, 0.0556], ["Ga", 0.3326, 0.9983, 0.0545], ["Ga", 0.1655, 0.1667, 0.0542], ["Ga", 0.332, 0.4989, 0.0552], ["Ga", 0.5008, 0.833, 0.0554], ["Ga", 0.4982, 0.3343, 0.0547], ["Ga", 0.6662, 0.6668, 0.0549], ["Ga", 0.8337, 0.0013, 0.0544], ["Ga", 0.6674, 0.1658, 0.0552], ["Ga", 0.8342, 0.5019, 0.0552], ["Ga", 0.0009, 0.8339, 0.0545], ["Ga", 0.0005, 0.3331, 0.0546], ["N", 0.0, 0.5, 0.0685], ["N", 0.1667, 0.8333, 0.0685], ["N", 0.0, 0.0, 0.0685], ["N", 0.1667, 0.3333, 0.0685], ["N", 0.3333, 0.6667, 0.0685], ["N", 0.3333, 0.1667, 0.0685], ["N", 0.5, 0.5, 0.0685], ["N", 0.6667, 0.8333, 0.0685], ["N", 0.5, 0.0, 0.0685], ["N", 0.6667, 0.3333, 0.0685], ["N", 0.8333, 0.6667, 0.0685], ["N", 0.8333, 0.1667, 0.0685], ["Ga", 0.0, 0.5, 0.1099], ["Ga", 0.1667, 0.8333, 0.1099], ["Ga", 0.0, 0.0, 0.1099], ["Ga", 0.1667, 0.3333, 0.1099], ["Ga", 0.3333, 0.6667, 0.1099], ["Ga", 0.3333, 0.1667, 0.1099], ["Ga", 0.5, 0.5, 0.1099], ["Ga", 0.6667, 0.8333, 0.1099], ["Ga", 0.5, 0.0, 0.1099], ["Ga", 0.6667, 0.3333, 0.1099], ["Ga", 0.8333, 0.6667, 0.1099], ["Ga", 0.8333, 0.1667, 0.1099], ["N", 0.1667, 0.6667, 0.1234], ["N", 0.3333, 1.0, 0.1234], ["N", 0.1667, 0.1667, 0.1234], ["N", 0.3333, 0.5, 0.1234], ["N", 0.5, 0.8333, 0.1234], ["N", 0.5, 0.3333, 0.1234], ["N", 0.6667, 0.6667, 0.1234], ["N", 0.8333, 1.0, 0.1234], ["N", 0.6667, 0.1667, 0.1234], ["N", 0.8333, 0.5, 0.1234], ["N", 0.0, 0.8333, 0.1234], ["N", 1.0, 0.3333, 0.1234], ["Ga", 0.1667, 0.6667, 0.1648], ["Ga", 0.3333, 1.0, 0.1648], ["Ga", 0.1667, 0.1667, 0.1648], ["Ga", 0.3333, 0.5, 0.1648], ["Ga", 0.5, 0.8333, 0.1648], ["Ga", 0.5, 0.3333, 0.1648], ["Ga", 0.6667, 0.6667, 0.1648], ["Ga", 0.8333, 1.0, 0.1648], ["Ga", 0.6667, 0.1667, 0.1648], ["Ga", 0.8333, 0.5, 0.1648], ["Ga", 0.0, 0.8333, 0.1648], ["Ga", 1.0, 0.3333, 0.1648], ["N", 0.0, 0.5, 0.1784], ["N", 0.1667, 0.8333, 0.1784], ["N", 0.0, 0.0, 0.1784], ["N", 0.1667, 0.3333, 0.1784], ["N", 0.3333, 0.6667, 0.1784], ["N", 0.3333, 0.1667, 0.1784], ["N", 0.5, 0.5, 0.1784], ["N", 0.6667, 0.8333, 0.1784], ["N", 0.5, 0.0, 0.1784], ["N", 0.6667, 0.3333, 0.1784], ["N", 0.8333, 0.6667, 0.1784], ["N", 0.8333, 0.1667, 0.1784], ["Ga", 0.0, 0.5, 0.2198], ["Ga", 0.1667, 0.8333, 0.2198], ["Ga", 0.0, 0.0, 0.2198], ["Ga", 0.1667, 0.3333, 0.2198], ["Ga", 0.3333, 0.6667, 0.2198], ["Ga", 0.3333, 0.1667, 0.2198], ["Ga", 0.5, 0.5, 0.2198], ["Ga", 0.6667, 0.8333, 0.2198], ["Ga", 0.5, 0.0, 0.2198], ["Ga", 0.6667, 0.3333, 0.2198], ["Ga", 0.8333, 0.6667, 0.2198], ["Ga", 0.8333, 0.1667, 0.2198], ["N", 0.1667, 0.6667, 0.2333], ["N", 0.3333, 1.0, 0.2333], ["N", 0.1667, 0.1667, 0.2333], ["N", 0.3333, 0.5, 0.2333], ["N", 0.5, 0.8333, 0.2333], ["N", 0.5, 0.3333, 0.2333], ["N", 0.6667, 0.6667, 0.2333], ["N", 0.8333, 1.0, 0.2333], ["N", 0.6667, 0.1667, 0.2333], ["N", 0.8333, 0.5, 0.2333], ["N", 0.0, 0.8333, 0.2333], ["N", 1.0, 0.3333, 0.2333], ["H", 0.3333, 1.0, 0.2549], ["H", 0.1667, 0.1667, 0.2549], ["H", 0.3333, 0.5, 0.2549], ["H", 0.5, 0.8333, 0.2549], ["H", 0.6667, 0.6667, 0.2549], ["H", 0.6667, 0.1667, 0.2549], ["H", 0.8333, 0.5, 0.2549], ["H", 0.0, 0.8333, 0.2549], ["H", 1.0, 0.3333, 0.2549], ["O", 0.6959, 0.5088, 0.7889], ["B", 0.6529, 0.616, 0.8991], ["B", 0.0682, 0.4589, 0.8441], ["O", 0.3164, 0.1278, 0.9617], ["B", 0.4226, 0.8857, 0.8857], ["B", 0.2826, 0.4654, 0.8571], ["B", 0.0033, 0.0836, 0.7092], ["N", 0.0591, 0.6713, 0.7234], ["N", 0.948, 0.4526, 0.8555], ["O", 0.8823, 0.5698, 0.7584], ["N", 0.2832, 0.8451, 0.8949], ["O", 0.3362, 0.6604, 0.9643], ["B", 0.6794, 0.7143, 0.645], ["O", 0.1096, 0.6261, 0.7724], ["O", 0.5234, 0.9887, 0.963], ["O", 0.8135, 0.7268, 0.6341], ["B", 0.5549, 0.2864, 0.6584], ["N", 0.7161, 0.959, 0.8193], ["B", 0.3861, 0.2382, 0.9414], ["O", 0.2542, 0.5321, 0.728], ["O", 0.6083, 0.3424, 0.8342], ["B", 0.3819, 0.5817, 0.951], ["B", 0.0552, 0.9325, 0.8639], ["B", 0.9315, 0.8537, 0.6451], ["O", 0.0655, 0.3766, 0.7556], ["N", 0.4826, 0.1301, 0.6665], ["B", 0.9405, 0.27, 0.6957], ["B", 0.5034, 0.7874, 0.6447], ["B", 0.1782, 0.2738, 0.9366], ["B", 0.837, 0.8699, 0.8923], ["O", 0.0936, 0.7427, 0.6298], ["N", 0.8297, 0.4917, 0.699], ["O", 0.1172, 0.194, 0.7559], ["O", 0.5611, 0.5234, 0.8434], ["O", 0.5497, 0.6483, 0.9025], ["O", 0.8216, 0.7084, 0.9622], ["B", 0.0545, 0.5604, 0.7985], ["O", 0.7474, 0.365, 0.911], ["O", 0.3564, 0.4586, 0.8798], ["Y", 0.499, 0.9825, 0.7042], ["O", 0.2302, 0.9929, 0.6765], ["N", 0.4397, 0.4518, 0.6309], ["B", 0.2068, 0.4904, 0.7542], ["B", 0.9733, 0.5954, 0.6991], ["N", 0.0837, 0.6202, 0.9189], ["N", 0.3026, 0.5306, 0.7785], ["O", 0.189, 0.1289, 0.7969], ["N", 0.0726, 0.2115, 0.915], ["O", 0.5316, 0.3783, 0.6716], ["B", 0.5004, 0.5847, 0.8288], ["Y", 0.4291, 0.6511, 0.7029], ["O", 0.9843, 0.9738, 0.6308], ["O", 0.7882, 0.7721, 0.7535], ["B", 0.5035, 0.4816, 0.6603], ["B", 0.6553, 0.4788, 0.8431], ["B", 0.0976, 0.093, 0.7742], ["O", 0.3745, 0.7208, 0.6312], ["B", 0.0774, 0.4076, 0.6483], ["B", 0.6697, 0.6584, 0.7439], ["O", 0.5827, 0.7033, 0.8134], ["Y", 0.3754, 0.9914, 0.9348], ["N", 0.1289, 0.5137, 0.8159], ["B", 0.8923, 0.5163, 0.8388], ["B", 0.0528, 0.2607, 0.7429], ["B", 0.5587, 0.7924, 0.7532], ["B", 0.3345, 0.0778, 0.658], ["N", 0.6294, 0.793, 0.6317], ["B", 0.0994, 0.977, 0.6784], ["O", 0.1442, 0.3284, 0.9597], ["O", 0.7569, 0.9255, 0.8998], ["N", 0.1639, 0.0342, 0.8475], ["O", 0.5673, 0.8535, 0.7281], ["B", 0.5614, 0.2286, 0.7454], ["O", 0.0879, 0.0874, 0.688], ["O", 0.8412, 0.2078, 0.9599], ["N", 0.5349, 0.6466, 0.751], ["O", 0.559, 0.0242, 0.6281], ["Y", 0.9862, 0.3749, 0.9258], ["O", 0.4602, 0.4381, 0.7807], ["N", 0.5117, 0.2521, 0.931], ["B", 0.4347, 0.5385, 0.7706], ["O", 0.6496, 0.2157, 0.8698], ["O", 0.301, 0.1106, 0.6328], ["O", 0.5284, 0.9784, 0.9053], ["N", 0.992, 0.2065, 0.7157], ["O", 0.4666, 0.8578, 0.8618], ["O", 0.8116, 0.1997, 0.8994], ["O", 0.3288, 0.5439, 0.9236], ["B", 0.0902, 0.6541, 0.9483], ["O", 0.0099, 0.3449, 0.6723], ["B", 0.7227, 0.4777, 0.7199], ["O", 0.467, 0.537, 0.9622], ["O", 0.9808, 0.8519, 0.6713], ["O", 0.7106, 0.8493, 0.962], ["B", 0.7039, 0.0729, 0.8137], ["O", 0.0388, 0.5046, 0.6347], ["O", 0.3635, 0.4643, 0.6733], ["O", 0.9272, 0.961, 0.7236], ["N", 0.986, 0.9746, 0.8859], ["O", 0.1634, 0.7898, 0.96], ["O", 0.535, 0.2808, 0.7696], ["N", 0.7875, 0.7236, 0.888], ["B", 0.5644, 0.1349, 0.6409], ["B", 0.8329, 0.8367, 0.9602], ["B", 0.0366, 0.1014, 0.8992], ["N", 0.3502, 0.5259, 0.8307], ["O", 0.9583, 0.9602, 0.9613], ["B", 0.261, 0.5243, 0.8076], ["N", 0.7972, 0.5619, 0.8513], ["O", 0.6207, 0.4849, 0.9076], ["O", 0.5161, 0.8301, 0.6717], ["O", 0.0114, 0.5309, 0.9637], ["B", 0.8613, 0.6896, 0.8667], ["N", 0.9224, 0.544, 0.8079], ["O", 0.9963, 0.7919, 0.8595], ["Y", 0.6797, 0.0156, 0.8651], ["B", 0.7439, 0.2706, 0.8919], ["O", 0.6684, 0.56, 0.7268], ["O", 0.5801, 0.8588, 0.7782], ["N", 0.686, 0.1736, 0.8223], ["B", 0.5672, 0.4085, 0.7793], ["B", 0.624, 0.8347, 0.804], ["Y", 0.7031, 0.0196, 0.9358], ["N", 0.6337, 0.2824, 0.634], ["B", 0.1728, 0.7149, 0.7031], ["B", 0.7689, 0.3442, 0.7067], ["B", 0.1779, 0.7256, 0.9033], ["B", 0.6526, 0.2519, 0.8407], ["B", 0.8325, 0.54, 0.7859], ["O", 0.9932, 0.957, 0.7718], ["O", 0.1439, 0.4175, 0.8616], ["B", 0.0221, 0.6261, 0.7519], ["O", 0.4989, 0.0922, 0.7401], ["O", 0.31, 0.785, 0.7058], ["N", 0.0844, 0.6452, 0.6778], ["B", 0.0795, 0.6423, 0.6479], ["N", 0.1787, 0.3866, 0.634], ["O", 0.3079, 0.292, 0.9319], ["O", 0.8055, 0.2454, 0.7003], ["B", 0.411, 0.5461, 0.9018], ["B", 0.9031, 0.8979, 0.7492], ["B", 0.1766, 0.0764, 0.8221], ["O", 0.6165, 0.6238, 0.6668], ["B", 0.3159, 0.4298, 0.6452], ["B", 0.6213, 0.3683, 0.9164], ["N", 0.6612, 0.3297, 0.7255]]}, "definitions": "The barrier for holes is the channel's valence edge less the insulator's, and that for electrons is the insulator's conduction edge less the channel's. By our own rule, the glass's valence edge passes over one filled level for every 20 anions, which in oxides usually puts it 0.2 to 0.7 eV under the highest, and with nitrogen can put it further. Its conduction edge passes over up to as many empty levels that are spread over fewer than ten atoms.", "run_times": ["r²SCAN and HSE06 on the channel's crystal (4 atoms): 11 s on 16 vCPUs (Intel Xeon).", "melt, quench and vibrations of the glass with PET-MAD, 6 runs (136 atoms): 2,813 to 3,064 s each on 4 vCPUs (AMD EPYC).", "r²SCAN relaxation of the glass in the DFT code, 6 runs (136 atoms): 104 to 662 s each on 16 vCPUs (AMD EPYC, Intel Xeon).", "levels of the glass in the DFT code, once with HSE06 and twice with dielectric-dependent PBE0, 6 runs (136 atoms): 250 to 452 s each on 16 vCPUs (AMD EPYC, Intel Xeon).", "melt and quench of the insulator on the channel with PET-MAD, 10 runs (314 atoms): 1,206 to 2,616 s each on 16 vCPUs (AMD EPYC, Intel Xeon).", "r²SCAN relaxation of the stack in the DFT code, 10 runs (404 atoms): 323 to 1,519 s each on 16 vCPUs (AMD EPYC, Intel Xeon)."]}